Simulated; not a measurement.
{"what": "The passage of one Ca atom through monolayer h-BN with a 21.8° tilt boundary of pentagons and heptagons, with B–B bonds.", "series": ["Metals through monolayer h-BN with a 21.8° tilt boundary of pentagons and heptagons, with B–B bonds (the metal changes)", "Ca through openings in monolayer h-BN (the opening changes)"], "method": "Plane-wave PAW DFT in our DFT code, with a smooth cutoff about 510 eV, Gaussian smearing of 0.01 eV, a dipole correction and a search for lower electronic states at each minimum and top. Structures, and every value that names no other method, are from r²SCAN+rVV10 on Γ alone, at its own lattice constant. The values of HSE06+rVV10, rev-vdW-DF2, RPBE are single points at those structures, and not their own minima or saddles. HSE06's rVV10 has our DFT code's own fitted damping. RPBE has no dispersion. The periodic cell is neutral, with one guest, and the sheet free-standing, with no substrate, metal film or field. Energies are static, with no zero-point or thermal terms, and with collinear spin and no spin–orbit coupling.", "search": "The learned potential PET-MAD-S 1.6 proposed the structures: it dropped the atom on up to ten spots of each face (or of one, where they're alike) and put it at 16 random places in the sheet, all within 2.3 Å of the defect's middle, and relaxed 15 ways through, of which 2 had their minima relaxed in DFT. The minima and tops given here were then relaxed in r²SCAN+rVV10, with every atom free and the cell fixed, the tops by a climbing elastic band. The atom was also dropped into the widest channel in r²SCAN+rVV10 itself. The path is the lowest over all those hops, which may be joined through copies by symmetry. Hops that looked far lower than the highest weren't climbed. No path was tried on which the atom stays behind in place of one of the sheet's, so a lower route may exist.", "lab_check": "The barriers are unchecked, as we found no measured one for a metal's passage through a known opening. Against related measurements, mostly on supported sheets or bulk crystals, r²SCAN+rVV10 missed two of our marks. Taking a top under the free atom's energy plus 0.3 eV as passable, it gave 4 of 5 reported outcomes (3 of them inferred with DFT's help), but not the only one that was blocked, Au at bilayer silica. For K on graphene it gave a binding 46% (0.46 eV) stronger, and a height just over 7% lower, than those on graphite, against marks of 25% and 7%. It met our marks on 6 bond lengths in graphene's holes (1.2% off on average; 4 are EXAFS fits of N-doped carbon powders) and on adatoms' sites and magnetism (5 of 6 right, but not Co's site).", "known_errors": "The search can miss a lower path or minimum. A second one, with other random starts and twice the effort, moved 5 of 58 random cases' barriers by over 0.1 eV: one down by 0.4 eV (53%), and four up by 8 to 14%. Another learned potential led DFT to a barrier over 0.1 eV lower in 2 of 27 (by 4 to 5%), and to such a deeper minimum in 1 of 28 (by 7% of its binding). Cells about twice as large moved 10 barriers by 0.05 eV on average (1.5% of their mean, but 45% of the smallest), and their binding energies by up to 7%, though the cases that depend most on the k-mesh weren't among them. In 4 cases VASP, on the same structures, differed by up to 0.02 eV in the barrier (at most 8%) and up to 0.13 eV in the binding energy (29% of that one).", "definitions": "A minimum counts if the guest has pulled none of the sheet's atoms from its place and lies within 3.1 Å of the defect's axis, or else only where no other was found. A landing is the lowest such one that an atom dropped from that side relaxed into, which can lie within the sheet, or at which the proposed paths stopped at over 0.5 Å from the middle on that side, if the way from there has the same top. A barrier is the path's top over that landing, so it leaves out the energy to get away again afterwards. The binding energy is the free atom's and the empty sheet's, less that of the deepest minimum that counts, which needn't lie on the path. A height is over the sheet's middle plane, as that lies about the atom. The solid metal is fcc Ca.", "empty_sheet": {"cell": "B48N48", "unstrained_lattice_constant_A": 2.499, "faces_are_alike": false, "widest_straight_channel_radius_to_the_nuclei_A": 1.59, "buckling_A": 2.13, "cell_moment_muB": {"r²SCAN+rVV10": 0.0, "HSE06+rVV10": 0.0, "rev-vdW-DF2": 0.0, "RPBE": 0.0}, "highest_filled_and_lowest_empty_level_from_the_upper_vacuum_eV": {"r²SCAN+rVV10": [-5.38, -2.05], "HSE06+rVV10": [-5.95, -1.81]}, "about": "The cell holds two opposed boundaries, 9.7 Å apart, and its sides were relaxed before the guest came. The second has the other element's like bonds, and the levels can be its."}, "free_atom_moment_muB": {"r²SCAN+rVV10": 0.0, "HSE06+rVV10": 0.0, "rev-vdW-DF2": 0.0, "RPBE": 0.0}, "energies": {"barrier_from_above_eV": {"r²SCAN+rVV10": 5.12, "HSE06+rVV10": 5.42, "rev-vdW-DF2": 5.07, "RPBE": 4.97}, "barrier_from_below_eV": {"r²SCAN+rVV10": 5.08, "HSE06+rVV10": 5.34, "rev-vdW-DF2": 5.09, "RPBE": 4.75}, "binding_energy_eV": {"r²SCAN+rVV10": 0.75, "HSE06+rVV10": 0.46, "rev-vdW-DF2": 0.5, "RPBE": 0.11}, "top_over_the_free_atom_eV": {"r²SCAN+rVV10": 4.37, "HSE06+rVV10": 4.96, "rev-vdW-DF2": 4.56, "RPBE": 4.86}, "deepest_minimum_over_the_solid_metal_eV": {"r²SCAN+rVV10": 1.49}, "top_over_the_solid_metal_eV": {"r²SCAN+rVV10": 6.61}, "deepest_minimum_over_an_adatom_on_the_perfect_sheet_eV": {"r²SCAN+rVV10": -0.55, "HSE06+rVV10": -0.24, "rev-vdW-DF2": -0.3, "RPBE": -0.2}, "top_over_an_adatom_on_the_perfect_sheet_eV": {"r²SCAN+rVV10": 4.57, "HSE06+rVV10": 5.18, "rev-vdW-DF2": 4.77, "RPBE": 4.76}}, "agreement": {"barrier_from_above": "The 4 functionals span 0.45 eV (9% of r²SCAN+rVV10's value), and agree on the sign.", "binding_energy": "The 4 functionals span 0.64 eV (85% of r²SCAN+rVV10's value), and agree on the sign.", "top_over_the_free_atom": "The 4 functionals span 0.59 eV (14% of r²SCAN+rVV10's value), and agree on the sign."}, "rates": {"about": "log₁₀ of the passages a second of an atom at the upper landing, by Arrhenius's law with an assumed, and not calculated, attempt frequency of 10¹³ per second. It leaves out getting away on the far side, and the atom's leaving by easier ways.", "at_100_C": {"r²SCAN+rVV10": -56.2, "HSE06+rVV10": -60.2, "rev-vdW-DF2": -55.5, "RPBE": -54.1, "spread_in_decades": 6.1}, "at_400_C": {"r²SCAN+rVV10": -25.3, "HSE06+rVV10": -27.6, "rev-vdW-DF2": -25.0, "RPBE": -24.2, "spread_in_decades": 3.4}}, "landing_from_above": {"height_A": 2.53, "nearest_neighbours_A": {"N": [2.59, 2.59], "B": [2.72, 2.72, 2.73]}, "guest_hirshfeld_moment_muB": 0.64, "guest_bader_charge_e": 0.76, "largest_move_of_a_sheet_atom_A": 0.07, "cell_moment_muB": {"r²SCAN+rVV10": 0.0, "HSE06+rVV10": 0.0, "rev-vdW-DF2": 0.0, "RPBE": 0.0}, "highest_filled_and_lowest_empty_level_from_the_upper_vacuum_eV": {"r²SCAN+rVV10": [-3.35, -2.26], "HSE06+rVV10": [-3.6, -2.35]}}, "landing_from_below": {"height_A": -2.07, "nearest_neighbours_A": {"B": [2.5, 2.5]}, "guest_hirshfeld_moment_muB": 0.51, "guest_bader_charge_e": 0.85, "largest_move_of_a_sheet_atom_A": 0.21, "cell_moment_muB": {"r²SCAN+rVV10": 0.0, "HSE06+rVV10": 0.0, "rev-vdW-DF2": 0.0, "RPBE": 0.0}, "highest_filled_and_lowest_empty_level_from_the_upper_vacuum_eV": {"r²SCAN+rVV10": [-3.32, -2.58], "HSE06+rVV10": [-3.48, -2.39]}}, "top_of_the_path": {"height_A": 0.12, "nearest_neighbours_A": {"N": [2.07, 2.29, 2.33], "B": [2.26, 2.46, 2.56, 2.56, 2.61]}, "guest_hirshfeld_moment_muB": 0.12, "guest_bader_charge_e": 1.43, "sheet_bonds_opened": ["B–N from 1.52 to 4.23 Å"], "largest_move_of_a_sheet_atom_A": 2.41, "cell_moment_muB": {"r²SCAN+rVV10": 0.0, "HSE06+rVV10": 0.0, "rev-vdW-DF2": 0.0, "RPBE": 0.0}, "highest_filled_and_lowest_empty_level_from_the_upper_vacuum_eV": {"r²SCAN+rVV10": [-4.18, -2.81], "HSE06+rVV10": [-4.48, -2.62]}, "energy_of_bending_the_sheet_alone_eV": 8.97}, "path": {"about": "From above to below, in r²SCAN+rVV10. Energies count from the landing from above, and the images' include the smearing's entropy.", "steps": [{"minimum_eV": 0.0, "height_A": 2.53, "nearest_neighbours_A": {"N": [2.59, 2.59], "B": [2.72, 2.72, 2.73]}}, {"hop": "not climbed, as it looked far lower than the highest"}, {"minimum_eV": 0.09, "height_A": 2.35, "nearest_neighbours_A": {"N": [2.58], "B": [2.78, 2.78]}}, {"hop": "climbed", "top_eV": 5.12, "images_height_A": [2.35, 2.37, 2.41, 2.1, 0.12, -2.06, -2.19, -2.18, -2.07], "images_eV": [0.09, 0.23, 0.58, 2.0, 5.12, 2.18, 0.53, 0.22, 0.05], "images_cell_moment_muB": [0.0, 0.0, 0.0, 0.0, 0.0, 0.0, 2.0, 2.0, 0.0]}, {"minimum_eV": 0.05, "height_A": -2.07, "nearest_neighbours_A": {"B": [2.5, 2.5]}}], "crosses_this_far_from_the_axis_A": 1.1}, "structures": {"about": "Cartesian positions in Å, from r²SCAN+rVV10, of the guest and of 24 of the sheet's atoms about its way.", "cell": [[13.252, 0.0, 0.0], [0.0, 19.331, 0.0], [0.0, 0.0, 14.0]], "empty": ["N 2.84 1.18 1.08", "B 0.93 -3.14 0.40", "B 1.44 0.83 1.02", "B 1.44 -0.83 1.02", "N 0.45 -1.79 0.70", "B 3.67 0.00 1.03", "N 2.84 -1.18 1.08", "N 2.35 -3.44 0.35", "B 3.33 -2.42 0.64", "B -0.96 -1.41 0.66", "N -3.78 -1.18 1.08", "B -3.30 -2.42 0.64", "N -1.87 -2.55 0.48", "B -2.95 0.00 1.03", "N -1.51 0.00 0.80", "N -3.78 1.18 1.08", "B -3.30 2.42 0.64", "N 0.00 -4.20 0.11", "B -1.41 -3.88 0.17", "N -1.87 2.55 0.48", "B -1.41 3.88 0.17", "N 0.45 1.79 0.70", "B -0.96 1.41 0.66", "B 0.93 3.14 0.40"], "landing_from_above": ["Ca 2.47 0.00 3.42", "N 2.86 1.17 1.15", "B 0.92 -3.13 0.41", "B 1.42 0.80 1.05", "B 1.42 -0.80 1.05", "N 0.44 -1.80 0.71", "B 3.70 0.00 0.98", "N 2.86 -1.17 1.15", "N 2.35 -3.43 0.38", "B 3.33 -2.42 0.68", "B -0.96 -1.41 0.66", "N -3.78 -1.18 1.07", "B -3.30 -2.42 0.63", "N -1.88 -2.55 0.46", "B -2.95 0.00 1.02", "N -1.51 0.00 0.79", "N -3.78 1.18 1.07", "B -3.30 2.42 0.63", "N 0.00 -4.19 0.11", "B -1.41 -3.88 0.16", "N -1.88 2.55 0.46", "B -1.41 3.88 0.16", "N 0.44 1.80 0.71", "B -0.96 1.41 0.66", "B 0.92 3.13 0.41"], "landing_from_below": ["Ca 1.65 0.01 -1.13", "N 2.84 1.16 1.07", "B 0.93 -3.11 0.34", "B 1.42 0.81 1.23", "B 1.42 -0.81 1.22", "N 0.45 -1.76 0.66", "B 3.69 0.00 1.01", "N 2.84 -1.16 1.05", "N 2.35 -3.42 0.30", "B 3.33 -2.40 0.60", "B -0.97 -1.40 0.64", "N -3.78 -1.18 1.09", "B -3.30 -2.41 0.62", "N -1.87 -2.54 0.44", "B -2.96 0.00 1.04", "N -1.52 0.00 0.80", "N -3.78 1.17 1.11", "B -3.30 2.41 0.66", "N 0.00 -4.17 0.05", "B -1.41 -3.87 0.13", "N -1.87 2.54 0.47", "B -1.41 3.88 0.17", "N 0.45 1.76 0.68", "B -0.97 1.40 0.65", "B 0.93 3.12 0.38"], "top_of_the_path": ["Ca -0.86 -0.65 0.25", "N 2.74 1.03 0.59", "B 1.05 -3.13 -1.02", "B 1.34 0.75 0.47", "B 1.46 -0.79 -0.56", "N 0.57 -1.77 -1.15", "B 3.64 0.00 0.12", "N 2.87 -1.03 -0.51", "N 2.46 -3.40 -0.86", "B 3.41 -2.33 -0.64", "B -0.90 -1.74 -1.73", "N -3.60 -1.11 0.61", "B -3.18 -2.30 -0.16", "N -1.83 -2.52 -0.74", "B -3.00 0.06 1.45", "N -1.68 0.28 1.91", "N -3.94 1.14 1.53", "B -3.41 2.46 1.44", "N 0.06 -4.19 -0.96", "B -1.36 -3.89 -0.78", "N -1.97 2.70 1.46", "B -1.48 3.98 1.08", "N 0.34 1.70 1.02", "B -1.11 1.54 1.56", "B 0.86 3.10 0.98"]}, "run_times": ["relaxation with r²SCAN+rVV10 in our DFT code (2 atoms): 4 s on 8 vCPUs (AMD EPYC).", "starting structures, relaxed by the learned potential PET-MAD-S 1.6 (96 atoms): 117 s on 4 vCPUs (AMD EPYC).", "relaxation with r²SCAN+rVV10 in our DFT code (96 atoms): 33 s on 16 vCPUs (AMD EPYC).", "r²SCAN+rVV10 relaxations in our DFT code, with searches for lower electronic states, 11 runs (96 to 97 atoms): 25 to 946 s each on 16 vCPUs (AMD EPYC, Intel Xeon).", "a search for resting places and paths, by the learned potential PET-MAD-S 1.6 (97 atoms): 969 s on 8 vCPUs (Intel Xeon).", "r²SCAN+rVV10 climbing elastic band in our DFT code, with a search for lower electronic states at its top, 2 runs (97 atoms): 1,747 to 4,335 s each on 16 vCPUs (AMD EPYC, Intel Xeon).", "single points in our DFT code, with searches for lower electronic states, by r²SCAN+rVV10, rev-vdW-DF2, RPBE, 5 runs (1 to 97 atoms): 54 to 645 s each on 16 vCPUs (AMD EPYC, Intel Xeon).", "HSE06+rVV10 single point in our DFT code, started from r²SCAN+rVV10's, with searches for lower electronic states, 3 runs (97 atoms): 28 to 41 s each on one H100.", "single points in our DFT code, with searches for lower electronic states, by r²SCAN+rVV10 (96 atoms): 139 s on 16 vCPUs (AMD EPYC 9755).", "HSE06+rVV10 single point in our DFT code, started from r²SCAN+rVV10's, with searches for lower electronic states, 2 runs (1 to 96 atoms): 18 to 23 s each on one H200.", "r²SCAN+rVV10 relaxation of the solid metal in our DFT code (1 atoms): 44 s on 8 vCPUs (AMD EPYC)."]}